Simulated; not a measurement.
{"formula": "Y4N2S3", "space_group": "Pnnm", "property": "point defect", "of": {"defect": "interstitial S"}, "method": {"name": "HSE06 supercell at one k-point, with the atoms held where r²SCAN left them after a search in PBEsol, and corrected for its size", "program": "VASP 6.6.1, with our DFT code for the band gap and the permittivities, and pydefect 0.10.1 for the correction"}, "notes": ["Charges from 0 to −2 were calculated, in a supercell of 72 atoms whose images lie 10.1 Å apart. There, at one mean-value k-point, away from Γ, VASP relaxed twelve defect structures with PBEsol, and then, with r²SCAN, the best at each charge that the defect held. A relaxation stops, often at its first step in the second functional, once it is predicted to gain under 4 meV more in the first or 8 meV in the second, and that gain is counted. One that runs out of steps may have up to 50 meV left. The size correction (after Kumagai and Oba) uses a static permittivity of 14.9 to 16.5 by axis.", "Only its likeliest places were calculated, so a lower one may have been missed. Only the nearest neighbours are listed, so longer bonds may be left out.", "The remaining notes are on the crystal's structure and ground state.", "The gap in r²SCAN is typically 20 to 30% too narrow, by our tests."], "values": {"host_band_gap_eV": 2.13, "stable_charges": [0, -2], "further_charges_may_be_stable": true, "transition_levels": [{"charges": "0/-2", "above_valence_band_eV": 1.42, "below_conduction_band_eV": 0.71}]}, "structure": {"cell": {"a": 6.567, "b": 14.654, "c": 3.807}, "sites": [["Y", "4g", 0.213, 0.4366, 0], ["Y", "4g", 0.2849, 0.1552, 0], ["N", "4g", 0.1231, 0.5835, 0], ["S", "2a", 0, 0, 0], ["S", "4g", 0.2974, 0.7972, 0]], "relaxed_in": "r²SCAN", "starting_structure": "a calculated one from the Materials Project"}, "ground_state": {"method": "r²SCAN", "program": "our DFT code", "energy_above_hull_meV_per_atom": 42, "magnetic_order": "none"}, "notes_on_the_results": {"notes": ["VASP then ran HSE06 on four of the defect's structures and on the perfect cell, with the atoms held. Those are the states that were stable in r²SCAN or might become so, and the hybrid hasn't tested any other charge. The valence-band top is the perfect cell's highest level, moved by r²SCAN's step from its k-point to the true top, and the gap of 2.1 eV is HSE06's by our DFT code.", "As the Fermi level rises through the gap, the defect's charge goes from 0 to −2. (0/−2) lies 1.42 eV above the valence-band top and 0.71 eV below the conduction-band bottom. It takes more than one electron at once (negative U), and there the charge −1 lies 0.29 eV higher. No positive state was found to be stable in the gap.", "Counting from the valence-band top, the study from r²SCAN's energies, in the same gap, has (0/−2) at 1.40 eV.", "At a charge of −2, it has 4 Y at 2.64 to 2.73 Å, 3 S at 3.01 to 3.16 Å and 1 N at 3.14 Å, and one S atom has moved 1.2 Å away from it. At a charge of 0, it has 1 S at 2.09 Å, and one S atom has moved 0.8 Å away from it.", "No run was made at a positive charge, since the search stops where PBEsol shows no level of the defect's own for more holes, so such a state isn't ruled out.", "The remaining notes are on the crystal's structure and ground state.", "The crystal lies 42 meV per atom above another structure of this formula, one from the Materials Project in space group C2/m."], "on_the_method": {"known_error": "This sort of defect wasn't checked systematically, but donors' levels deeper than 0.1 eV were 0.3 eV from measured ones on average, and anion vacancies' 0.5 eV."}}, "run_times": {"this_property": ["Our DFT code, r²SCAN single point (18 atoms, 24 k-points): 20 s on 4 vCPUs (Intel Xeon).", "Our DFT code, HSE06 single point with band energies (18 atoms, 40 k-points, bands at 3 k-points): 3.3 min on 16 vCPUs (Intel Xeon).", "Our DFT code, r²SCAN single point with band energies (18 atoms, 64 k-points, bands at 4 k-points): 29 s on 4 vCPUs (Intel Xeon).", "Our DFT code, r²SCAN DFPT Γ-point phonons, permittivity and Born charges with their ground state (18 atoms, 40 k-points, further k-points of its own for the field's response): 53 s on 16 vCPUs (Intel Xeon).", "pydefect, finite-size charge corrections, 16 runs: 2 to 4 s each on 4 vCPUs, summing to 41 s.", "Its runs, timed or not, include those on the perfect crystal, and the semilocal search for the defect's structures."]}}